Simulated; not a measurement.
{"formula": "Cu2ZnSiSe4", "space_group": "Pmn2_1", "property": "phonon spectrum", "method": {"name": "harmonic phonons by finite displacements in r²SCAN", "program": "The DFT code for the forces and phonopy 4.13 for the interpolation, with our own scripts for the force constants and sums", "known_error": "In our tests of r²SCAN on insulators without moments, the highest optical frequency at Γ, without any longitudinal shift, was typically 1.3% from the measured one (91 crystals) and the entropy at 298 K 1.2% (62), with nine in ten within about 6 and 4%, but one soft polar mode was 30% too low."}, "notes": ["The force constants are from frozen waves at 8 distinct wavevectors, on a superlattice that is at least 12 Å across.", "The LO–TO splitting is from Born charges and ε∞ found by perturbation theory with r²SCAN.", "The optical frequencies at Γ are without the shift of the longitudinal modes.", "The sums over the modes are given whether or not the crystal survives to each temperature, and leave out anharmonicity and thermal expansion.", "An instability between the calculated wavevectors could be missed, as could a weak one to a uniform strain.", "The Debye temperature is that of a Debye spectrum with the same mean frequency, and can lie far from the usual one, which rests on the sound waves.", "The dispersion's lines are in the reciprocal axes of the conventional cell, and run from Γ up to the wave that doubles the primitive cell. A point with * is interpolated, which is least sure for the lowest branches, and can make a real mode imaginary. At ζ = 0 the longitudinal modes have their shift for that direction.", "Wavevectors q are in the reciprocal axes of the conventional cell.", "The remaining notes are on the crystal's structure and ground state.", "r²SCAN puts Cu's and Ag's filled d levels too high, so such a compound's gap is typically 0.6 to 1.1 eV too narrow, and can close."], "values": {"has_imaginary_modes": false, "highest_frequency_cm-1": 429, "optical_frequencies_at_gamma_cm-1": [48, 58, 58, 63, 71, 71, 73, 76, 88, 89, 98, 101, 102, 107, 135, 139, 143, 155, 156, 166, 169, 173, 177, 179, 181, 184, 189, 193, 197, 198, 199, 208, 210, 212, 215, 216, 217, 222, 224, 378, 384, 386, 400, 404, 413], "highest_longitudinal_frequency_at_gamma_cm-1": 426, "frequencies_at_zone_boundary_cm-1": {"q = (0, 1/2, 0)": [42, 45, 47, 56, 57, 58, 60, 66, 67, 70, 84, 86, 93, 95, 97, 105, 108, 112, 148, 148, 152, 155, 167, 169, 180, 182, 182, 182, 184, 187, 190, 190, 198, 198, 205, 210, 211, 212, 216, 218, 223, 226, 381, 392, 392, 392, 403, 429], "q = (0, 0, 1/2)": [44, 44, 48, 48, 61, 61, 66, 66, 66, 66, 84, 84, 90, 90, 96, 96, 123, 123, 151, 151, 155, 155, 161, 161, 182, 182, 189, 189, 190, 190, 193, 193, 199, 199, 208, 208, 208, 208, 213, 213, 225, 225, 385, 385, 406, 406, 413, 413], "q = (1/2, 0, 0)": [45, 45, 48, 48, 66, 66, 74, 74, 76, 76, 85, 85, 98, 98, 104, 104, 110, 110, 140, 140, 153, 153, 165, 165, 171, 171, 181, 181, 195, 195, 199, 199, 201, 201, 208, 208, 209, 209, 216, 216, 221, 221, 383, 383, 397, 397, 403, 403], "q = (0, 1/2, 1/2)": [54, 54, 61, 61, 62, 62, 65, 65, 69, 69, 83, 83, 85, 85, 90, 90, 134, 134, 139, 139, 160, 160, 160, 160, 184, 184, 189, 189, 190, 190, 193, 193, 198, 198, 205, 205, 208, 208, 213, 213, 224, 224, 390, 390, 400, 400, 416, 416], "q = (1/2, 1/2, 0)": [54, 54, 59, 59, 60, 60, 65, 65, 77, 77, 88, 88, 99, 99, 106, 106, 118, 118, 131, 131, 152, 152, 168, 168, 172, 172, 185, 185, 191, 191, 196, 196, 199, 199, 206, 206, 210, 210, 215, 215, 222, 222, 385, 385, 389, 389, 411, 411], "q = (1/2, 0, 1/2)": [58, 58, 63, 63, 65, 65, 67, 67, 69, 69, 87, 87, 94, 94, 99, 99, 131, 131, 134, 134, 155, 155, 158, 158, 178, 178, 192, 192, 194, 194, 199, 199, 201, 201, 205, 205, 206, 206, 209, 209, 223, 223, 389, 389, 395, 395, 410, 410], "q = (1/2, 1/2, 1/2)": [59, 59, 64, 64, 64, 64, 70, 70, 72, 72, 88, 88, 93, 93, 95, 95, 140, 140, 145, 145, 148, 148, 154, 154, 179, 179, 192, 192, 195, 195, 198, 198, 198, 198, 202, 202, 204, 204, 211, 211, 223, 223, 392, 392, 393, 393, 411, 411]}, "dispersion_cm-1": {"(ζ, 0, 0)": {"ζ = 0": [0, 0, 0, 48, 58, 58, 64, 71, 71, 73, 76, 88, 89, 98, 101, 102, 107, 135, 139, 143, 155, 161, 166, 169, 174, 177, 179, 181, 184, 190, 197, 198, 199, 200, 209, 210, 212, 215, 216, 217, 222, 224, 384, 386, 395, 400, 404, 413], "ζ = 1/4*": [24, 25, 47, 58, 61, 63, 64, 71, 73, 74, 77, 89, 91, 97, 98, 104, 107, 126, 137, 149, 151, 157, 165, 166, 172, 174, 178, 182, 190, 195, 197, 198, 200, 201, 208, 209, 211, 213, 217, 217, 222, 222, 384, 385, 396, 400, 400, 410], "ζ = 1/2": [45, 45, 48, 48, 66, 66, 74, 74, 76, 76, 85, 85, 98, 98, 104, 104, 110, 110, 140, 140, 153, 153, 165, 165, 171, 171, 181, 181, 195, 195, 199, 199, 201, 201, 208, 208, 209, 209, 216, 216, 221, 221, 383, 383, 397, 397, 403, 403]}, "(0, ζ, 0)": {"ζ = 0": [0, 0, 0, 48, 58, 58, 63, 71, 71, 73, 76, 88, 89, 98, 101, 102, 107, 136, 139, 145, 155, 156, 166, 169, 173, 177, 179, 182, 184, 189, 193, 197, 198, 199, 209, 210, 212, 215, 216, 217, 222, 228, 378, 384, 386, 400, 404, 426], "ζ = 1/4*": [26, 26, 49, 54, 58, 63, 66, 66, 68, 70, 72, 85, 87, 93, 99, 104, 107, 129, 145, 146, 152, 156, 166, 169, 177, 180, 180, 181, 185, 187, 191, 196, 198, 198, 205, 211, 211, 214, 216, 217, 223, 227, 379, 387, 388, 400, 402, 427], "ζ = 1/2": [42, 45, 47, 56, 57, 58, 60, 66, 67, 70, 84, 86, 93, 95, 97, 105, 108, 112, 148, 148, 152, 155, 167, 169, 180, 182, 182, 182, 184, 187, 190, 190, 198, 198, 205, 210, 211, 212, 216, 218, 223, 226, 381, 392, 392, 392, 403, 429]}, "(0, 0, ζ)": {"ζ = 0": [0, 0, 0, 48, 58, 58, 63, 71, 71, 73, 77, 88, 89, 98, 101, 102, 107, 135, 139, 143, 155, 156, 168, 169, 173, 178, 179, 181, 184, 189, 193, 197, 198, 202, 210, 211, 212, 216, 216, 217, 224, 225, 378, 384, 399, 404, 404, 413], "ζ = 1/4*": [27, 28, 49, 56, 60, 63, 64, 65, 68, 70, 75, 83, 88, 96, 96, 97, 102, 140, 147, 149, 155, 156, 161, 166, 177, 181, 182, 185, 185, 189, 192, 197, 198, 201, 207, 210, 210, 213, 215, 216, 224, 225, 381, 385, 402, 406, 408, 414], "ζ = 1/2": [44, 44, 48, 48, 61, 61, 66, 66, 66, 66, 84, 84, 90, 90, 96, 96, 123, 123, 151, 151, 155, 155, 161, 161, 182, 182, 189, 189, 190, 190, 193, 193, 199, 199, 208, 208, 208, 208, 213, 213, 225, 225, 385, 385, 406, 406, 413, 413]}}, "density_of_states": {"bin_width_cm-1": 25, "percent_of_modes": [0, 3, 17, 12, 4, 5, 10, 18, 18, 0, 0, 0, 0, 0, 0, 7, 5, 0]}, "mean_frequency_cm-1": 173, "mean_frequency_by_element_cm-1": {"Cu": 122, "Zn": 138, "Si": 350, "Se": 163}, "debye_temperature_of_the_mean_frequency_K": 332, "widest_gap_cm-1": 150, "branch_groups": [{"branches": 42, "range_cm-1": [0, 228], "kinetic_energy_percent": {"Se": 55, "Cu": 29, "Zn": 14}}, {"branches": 6, "range_cm-1": [378, 429], "kinetic_energy_percent": {"Si": 83, "Se": 16}}], "zero_point_energy_meV_per_atom": 32.2, "vibrational_free_energy_meV_per_atom": {"50 K": 31, "100 K": 27, "200 K": 7, "298 K": -24, "600 K": -162, "1000 K": -404}, "vibrational_entropy_J_per_K_mol_atoms": {"50 K": 4.5, "100 K": 12.7, "200 K": 25.8, "298 K": 34.7, "600 K": 51.5, "1000 K": 64.1}, "isochoric_heat_capacity_J_per_K_mol_atoms": {"50 K": 8.0, "100 K": 15.7, "200 K": 21.4, "298 K": 23.2, "600 K": 24.5, "1000 K": 24.8}, "isochoric_specific_heat_at_298_K_J_per_g_K": 0.346, "mean_on_site_force_constant_N_per_m": {"Cu": 67, "Zn": 90, "Si": 222, "Se": 150}, "rms_displacement_along_one_axis_at_298_K_Å": {"Cu": 0.125, "Zn": 0.114, "Si": 0.088, "Se": 0.095}, "rms_displacement_along_one_axis_at_0_K_Å": {"Cu": 0.053, "Zn": 0.049, "Si": 0.048, "Se": 0.042}, "rms_displacement_by_axis_at_298_K_Å": {"Cu": {"a": 0.128, "b": 0.129, "c": 0.119}, "Zn": {"a": 0.117, "b": 0.115, "c": 0.111}, "Si": {"a": 0.09, "b": 0.089, "c": 0.086}, "Se": {"a": 0.097, "b": 0.095, "c": 0.092}}}, "structure": {"cell": {"a": 7.738, "b": 6.772, "c": 6.452}, "sites": [["Cu", "4b", 0.2478, 0.1732, 0], ["Zn", "2a", 0, 0.3484, 0.4898], ["Si", "2a", 0, 0.6687, 0.9899], ["Se", "2a", 0, 0.3493, 0.8726], ["Se", "2a", 0, 0.6813, 0.3471], ["Se", "4b", 0.2399, 0.8369, 0.8703]], "relaxed_in": "r²SCAN", "starting_structure": "a calculated one from the Materials Project"}, "ground_state": {"method": "r²SCAN", "program": "dft", "energy_above_hull_meV_per_atom": 4, "magnetic_order": "none"}, "notes_on_the_results": {"notes": ["The zone's boundary is listed only where a wave doubles the cell. The softest mode there has 54% of its kinetic energy on Se, 25% on Cu and 16% on Zn, and moves the atoms mostly along a. Zn moves furthest."]}, "run_times": {"this_property": ["r²SCAN single point, 119 runs: from 32 s (16 atoms, 192 k-points) to 2.5 min (32 atoms, 96 k-points) on 16 vCPUs (AMD EPYC), summing to 2.9 h.", "r²SCAN DFPT permittivity and Born charges with their ground state (16 atoms, 72 k-points, further k-points of its own for the field's response): 8 s on one H100 GPU.", "phonopy, phonon spectrum and thermal properties from given force constants (16 atoms): 4 s on 4 vCPUs (Intel Xeon).", "phonopy, phonon density of states from given force constants (16 atoms): 1 s on 4 vCPUs (Intel Xeon).", "phonopy, phonon dispersion from given force constants (16 atoms): 1 s on 4 vCPUs (Intel Xeon).", "Together these used 46 vCPU-hours and 8 s of an H100."]}}